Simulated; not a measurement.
{"series": "A molecule breaks one of a surface atom's bonds (the etchant: HF; the proton's relay: HF; the surface: β-Si₃N₄(0001) with 6.0 NH₂ and 6.0 NH per nm²; the site: 1; the atom's end groups at first: F; the kind of bond: one to the solid; the earlier steps' gas: HF)", "what_changes": "the number of earlier steps on that atom, and where an atom has unlike bonds the one that breaks", "about": "These values are gathered from the members' own records, and the series may have further members that aren't given here. A pair of members is compared in the methods that have both. The methods disagree on it if two put it in opposite orders, each by more than any stated margin, and it's otherwise too close to tell if one is within that margin. Signs are counted likewise. A percentage is null where the mean size is within the margin. Agreement between methods doesn't show that they're right.", "quantities": [{"quantity": "the barrier from the lowest earlier minimum on the surface to the saddle, in eV"}, {"quantity": "the largest rise on the whole way from the reactants to the products, any desorption included, in eV"}, {"quantity": "the saddle's energy from the gas, in eV"}, {"quantity": "the adsorption energy, in eV", "methods_and_checks": [{"for": ["0, (*N)₂(*NH)SiF, bond to *N (a back bond)", "0, (*N)₂(*NH)SiF, bond to *NH (a back bond)", "2, (*N)SiF₃, bond to *N (a back bond)"], "about": "Plane-wave PAW DFT on slabs in the DFT code, with no zero-point terms. A learned potential proposed the structures, r²SCAN+rVV10 converged them, and any other method is a single point on those. Where 17 saddles from the same search were set against experiments, mostly for small molecules on silicon and metals, r²SCAN+rVV10's energy from the gas was off by 0.38 eV on average (70% of their mean size), and too low in 16. Against seven measured activation energies of eliminations from silanes, halodisilanes and germanes in the gas, r²SCAN+rVV10 with zero-point terms was off by 0.18 eV on average (8%), and missed our mark on the changes between like reactions (0.28 eV off, or about 100% of their mean size). On those molecules ωB97M-V (7%) and CCSD(T) (5%) met our marks. The highest step of one atom's removal didn't predict the measured activation energies of eight whole etches of Si and SiO₂, and missed our mark. Three of those, all by halogens or their atoms, had a stage for which no path to a stable product was found, and the other five were off by 0.8 eV on average (about 80%). RPBE has no dispersion term, so can put a state that dispersion binds, as it does a large adsorbed molecule, far too high. The methods' agreement is therefore also counted without it. A value “on a cluster” is a hybrid's on the slab, corrected to the named method on a cluster that is cut from it, and so isn't independent of that hybrid's."}, {"for": ["1, (*N)₂SiF₂, bond to *N (a back bond)"], "about": "Plane-wave PAW DFT on slabs in the DFT code, with no zero-point terms. A learned potential proposed the structures, r²SCAN+rVV10 converged them, and any other method is a single point on those. Where 17 saddles from the same search were set against experiments, mostly for small molecules on silicon and metals, r²SCAN+rVV10's energy from the gas was off by 0.38 eV on average (70% of their mean size), and too low in 16. Against seven measured activation energies of eliminations from silanes, halodisilanes and germanes in the gas, r²SCAN+rVV10 with zero-point terms was off by 0.18 eV on average (8%), and missed our mark on the changes between like reactions (0.28 eV off, or about 100% of their mean size). On those molecules ωB97M-V (7%) and CCSD(T) (5%) met our marks. The highest step of one atom's removal didn't predict the measured activation energies of eight whole etches of Si and SiO₂, and missed our mark. Three of those, all by halogens or their atoms, had a stage for which no path to a stable product was found, and the other five were off by 0.8 eV on average (about 80%). RPBE has no dispersion term, so can put a state that dispersion binds, as it does a large adsorbed molecule, far too high. The methods' agreement is therefore also counted without it."}], "agreement": {"margin": 0.03, "all methods but CCSD(T) on a cluster and RPBE": {"on_each_pair's_order": {"agree": 0, "disagree": 3, "too_close_to_tell": 3}}, "all methods": {"on_each_pair's_order": {"agree": 0, "disagree": 3, "too_close_to_tell": 3}}, "HSE06-D3(BJ) against r²SCAN+rVV10": {"on_each_pair's_order": {"agree": 0, "disagree": 0, "too_close_to_tell": 6}, "mean_difference": 0.162, "mean_absolute_difference_as_percent_of_the_mean_size": 9.4}, "rev-vdW-DF2 against r²SCAN+rVV10": {"on_each_pair's_order": {"agree": 0, "disagree": 0, "too_close_to_tell": 6}, "mean_difference": 0.11, "mean_absolute_difference_as_percent_of_the_mean_size": 6.4}, "ωB97M-V against r²SCAN+rVV10": {"on_each_pair's_order": {"agree": 0, "disagree": 0, "too_close_to_tell": 6}, "mean_difference": 0.253, "mean_absolute_difference_as_percent_of_the_mean_size": 14.7}, "RPBE against r²SCAN+rVV10": {"on_each_pair's_order": {"agree": 0, "disagree": 0, "too_close_to_tell": 6}, "mean_difference": 0.685, "mean_absolute_difference_as_percent_of_the_mean_size": 39.8}, "CCSD(T) on a cluster against r²SCAN+rVV10": {"on_each_pair's_order": {"agree": 0, "disagree": 0, "too_close_to_tell": 3}, "mean_difference": 0.34, "mean_absolute_difference_as_percent_of_the_mean_size": 19.7}}}, {"quantity": "the reaction energy, in eV", "methods_and_checks": [{"for": ["0, (*N)₂(*NH)SiF, bond to *N (a back bond)", "0, (*N)₂(*NH)SiF, bond to *NH (a back bond)", "2, (*N)SiF₃, bond to *N (a back bond)"], "about": "Plane-wave PAW DFT on slabs in the DFT code, with no zero-point terms. A learned potential proposed the structures, r²SCAN+rVV10 converged them, and any other method is a single point on those. Where 17 saddles from the same search were set against experiments, mostly for small molecules on silicon and metals, r²SCAN+rVV10's energy from the gas was off by 0.38 eV on average (70% of their mean size), and too low in 16. Against seven measured activation energies of eliminations from silanes, halodisilanes and germanes in the gas, r²SCAN+rVV10 with zero-point terms was off by 0.18 eV on average (8%), and missed our mark on the changes between like reactions (0.28 eV off, or about 100% of their mean size). On those molecules ωB97M-V (7%) and CCSD(T) (5%) met our marks. The highest step of one atom's removal didn't predict the measured activation energies of eight whole etches of Si and SiO₂, and missed our mark. Three of those, all by halogens or their atoms, had a stage for which no path to a stable product was found, and the other five were off by 0.8 eV on average (about 80%). RPBE has no dispersion term, so can put a state that dispersion binds, as it does a large adsorbed molecule, far too high. The methods' agreement is therefore also counted without it. A value “on a cluster” is a hybrid's on the slab, corrected to the named method on a cluster that is cut from it, and so isn't independent of that hybrid's."}, {"for": ["1, (*N)₂SiF₂, bond to *N (a back bond)"], "about": "Plane-wave PAW DFT on slabs in the DFT code, with no zero-point terms. A learned potential proposed the structures, r²SCAN+rVV10 converged them, and any other method is a single point on those. Where 17 saddles from the same search were set against experiments, mostly for small molecules on silicon and metals, r²SCAN+rVV10's energy from the gas was off by 0.38 eV on average (70% of their mean size), and too low in 16. Against seven measured activation energies of eliminations from silanes, halodisilanes and germanes in the gas, r²SCAN+rVV10 with zero-point terms was off by 0.18 eV on average (8%), and missed our mark on the changes between like reactions (0.28 eV off, or about 100% of their mean size). On those molecules ωB97M-V (7%) and CCSD(T) (5%) met our marks. The highest step of one atom's removal didn't predict the measured activation energies of eight whole etches of Si and SiO₂, and missed our mark. Three of those, all by halogens or their atoms, had a stage for which no path to a stable product was found, and the other five were off by 0.8 eV on average (about 80%). RPBE has no dispersion term, so can put a state that dispersion binds, as it does a large adsorbed molecule, far too high. The methods' agreement is therefore also counted without it."}], "agreement": {"margin": 0.03, "all methods but CCSD(T) on a cluster and RPBE": {"on_each_pair's_order": {"agree": 6, "disagree": 0}}, "all methods": {"on_each_pair's_order": {"agree": 6, "disagree": 0}}, "HSE06-D3(BJ) against r²SCAN+rVV10": {"on_each_pair's_order": {"agree": 6, "disagree": 0}, "mean_difference": 0.18, "mean_absolute_difference_as_percent_of_the_mean_size": 27.3}, "rev-vdW-DF2 against r²SCAN+rVV10": {"on_each_pair's_order": {"agree": 6, "disagree": 0}, "mean_difference": 0.11, "mean_absolute_difference_as_percent_of_the_mean_size": 16.7}, "ωB97M-V against r²SCAN+rVV10": {"on_each_pair's_order": {"agree": 6, "disagree": 0}, "mean_difference": 0.09, "mean_absolute_difference_as_percent_of_the_mean_size": 13.6}, "RPBE against r²SCAN+rVV10": {"on_each_pair's_order": {"agree": 6, "disagree": 0}, "mean_difference": 0.147, "mean_absolute_difference_as_percent_of_the_mean_size": 69.3}, "CCSD(T) on a cluster against r²SCAN+rVV10": {"on_each_pair's_order": {"agree": 3, "disagree": 0}, "mean_difference": 0.09, "mean_absolute_difference_as_percent_of_the_mean_size": 46.5}}}]}